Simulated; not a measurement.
{"material": "amorphous Zr₀.₆Hf₀.₄O₂ on GaP", "family": "amorphous insulators on silicon, germanium and other cubic channels", "design": {"channel": "GaP", "host": "Zr", "guest": "Hf", "share": 0.4, "nitrogen": 0}, "what": "one cell of amorphous Zr₀.₆Hf₀.₄O₂", "formula": "Hf13Zr20O66", "method": "Quenched from the melt with the learned potential PET-MAD, which also gave the vibrations, and relaxed with its cell in r²SCAN (our DFT code). The gap with vibrations is from one snapshot, so its difference from the gap at rest is noisy. A gap is at Γ. It passes over one filled level for every 20 anions, and up to as many empty ones that are spread over fewer than ten atoms. The optical permittivity is from r²SCAN in VASP.", "check_against_measurements": {"summary": "This method failed its check, against internal photoemission from one group on 12 channels and photoemission from seven groups on silicon. Between channels, a change in the insulator's conduction edge over the channel's valence edge was 0.68 eV off (root mean square), where 0.5 was allowed and predicting no change gives 0.70. A change of insulator was 0.69 eV off for electrons, against 0.64, and 0.87 for holes, against 0.92. Without silica, both were about twice as far off as predicting no change. Against internal photoemission, the conduction edges of insulators other than silica lay 0.5 eV too low on silicon, on average, and 0.5 eV too high on germanium. Barriers for holes were 0.7 eV too high on average, and Al₂O₃'s and HfO₂'s on silicon 0.9 to 2.3 eV too high. Nine of the alloy channels weren't compared, SiGe among them. The channel's gap, which the barrier for electrons subtracts, is unchecked, as are the density, the permittivity and the bonds.", "properties": {}}, "caveats": ["By our own rule, a cell is partly crystallised if its cations' strongest Bragg peak is over half a perfect crystal's. Glassy ones have 0.15 to 0.4 of it, and some lie between.", "The hybrid's gaps of these glasses can miss those of real films by about 2 eV either way. Silica's is 9.9 eV against a measured 8.9 (Afanas'ev and Stesmans, 2000)."], "quench_ps": 13.8, "partly_crystallised": false, "density_g_cm3": 6.915, "optical_permittivity_zz": 4.548, "gap_ev": {"r2scan": 4.239, "hse06": 5.331, "dielectric_dependent_pbe0": 5.812, "dielectric_dependent_pbe0_with_vibrations": 5.534}, "cations": {"Hf": {"anions_around": 6.846, "median_bond_angstrom": 2.122}, "Zr": {"anions_around": 6.6, "median_bond_angstrom": 2.137}}, "largest_force_left_ev_angstrom": 0.038, "structure_from_learned_potential": {"lattice_angstrom": [[10.775, 0.0, 0.0], [0.0, 10.775, 0.0], [0.0, 0.0, 10.775]], "sites_fractional": [["O", 0.0583, 0.0088, 0.8294], ["O", 0.2771, 0.4945, 0.1441], ["O", 0.7949, 0.9951, 0.2865], ["Hf", 0.751, 0.5953, 0.1256], ["Hf", 0.7117, 0.8311, 0.3392], ["O", 0.8834, 0.1814, 0.8207], ["Zr", 0.2067, 0.026, 0.7038], ["Hf", 0.4395, 0.0437, 0.422], ["O", 0.4308, 0.4103, 0.3229], ["O", 0.4455, 0.3168, 0.1023], ["Zr", 0.1075, 0.4797, 0.5115], ["O", 0.7642, 0.4567, 0.2767], ["O", 0.7223, 0.3856, 0.8633], ["Hf", 0.8989, 0.0192, 0.13], ["O", 0.6596, 0.7846, 0.5323], ["O", 0.2332, 0.5351, 0.922], ["O", 0.021, 0.6587, 0.9555], ["Zr", 0.2868, 0.7915, 0.5158], ["O", 0.8977, 0.86, 0.036], ["O", 0.0402, 0.3778, 0.8782], ["Hf", 0.0867, 0.699, 0.7845], ["Zr", 0.001, 0.7155, 0.3438], ["O", 0.6074, 0.6597, 0.3256], ["O", 0.7224, 0.2651, 0.136], ["O", 0.2475, 0.3695, 0.6099], ["O", 0.5221, 0.8996, 0.3264], ["O", 0.8316, 0.2402, 0.3931], ["O", 0.9548, 0.8157, 0.7148], ["Zr", 0.0957, 0.5072, 0.055], ["O", 0.9243, 0.1956, 0.0563], ["Zr", 0.69, 0.8453, 0.9629], ["O", 0.446, 0.7394, 0.6148], ["Hf", 0.8162, 0.437, 0.47], ["O", 0.7398, 0.3246, 0.6375], ["Hf", 0.8861, 0.4017, 0.7638], ["Zr", 0.4106, 0.5029, 0.0182], ["Zr", 0.5547, 0.8891, 0.6652], ["O", 0.3725, 0.9745, 0.5992], ["O", 0.4689, 0.997, 0.0509], ["Zr", 0.828, 0.7128, 0.6183], ["O", 0.5611, 0.2021, 0.8793], ["O", 0.0864, 0.6562, 0.1833], ["Zr", 0.4602, 0.7487, 0.2303], ["Zr", 0.9014, 0.0055, 0.7227], ["Hf", 0.4054, 0.1599, 0.9911], ["Zr", 0.0741, 0.1748, 0.9263], ["O", 0.1947, 0.8246, 0.6745], ["O", 0.1973, 0.802, 0.9119], ["O", 0.1629, 0.2028, 0.7489], ["O", 0.5011, 0.2342, 0.611], ["O", 0.3182, 0.0304, 0.8642], ["O", 0.2939, 0.1425, 0.1604], ["O", 0.5227, 0.8456, 0.8521], ["O", 0.5602, 0.1745, 0.3478], ["O", 0.2191, 0.4031, 0.3894], ["O", 0.7103, 0.5621, 0.5828], ["Zr", 0.597, 0.3553, 0.2499], ["Hf", 0.2787, 0.3247, 0.229], ["O", 0.88, 0.8458, 0.4567], ["O", 0.5913, 0.0222, 0.5369], ["Zr", 0.6733, 0.1952, 0.5046], ["O", 0.034, 0.8863, 0.26], ["O", 0.982, 0.4395, 0.3593], ["O", 0.0273, 0.1237, 0.2864], ["O", 0.245, 0.2643, 0.9529], ["O", 0.1469, 0.5508, 0.6944], ["O", 0.385, 0.6794, 0.3879], ["O", 0.9632, 0.3821, 0.594], ["O", 0.7369, 0.672, 0.9557], ["O", 0.1472, 0.6729, 0.4602], ["O", 0.6432, 0.7988, 0.1443], ["O", 0.902, 0.5852, 0.7456], ["O", 0.0977, 0.3411, 0.1564], ["O", 0.4242, 0.6962, 0.0463], ["O", 0.0476, 0.0246, 0.5783], ["O", 0.5832, 0.5108, 0.1155], ["O", 0.4196, 0.4143, 0.845], ["Hf", 0.2238, 0.3905, 0.794], ["Zr", 0.7387, 0.2136, 0.9597], ["O", 0.9203, 0.6102, 0.4922], ["O", 0.7337, 0.9002, 0.7533], ["O", 0.8159, 0.0803, 0.5726], ["O", 0.2756, 0.932, 0.385], ["Zr", 0.5437, 0.6159, 0.5029], ["O", 0.3171, 0.1845, 0.4025], ["Zr", 0.5685, 0.3558, 0.7401], ["Hf", 0.1876, 0.0154, 0.2365], ["Zr", 0.9311, 0.0433, 0.4288], ["Hf", 0.3669, 0.8684, 0.9645], ["O", 0.4745, 0.4752, 0.6064], ["O", 0.8339, 0.7075, 0.2564], ["O", 0.2695, 0.8647, 0.1413], ["O", 0.9003, 0.4766, 0.0895], ["Hf", 0.386, 0.3416, 0.4928], ["O", 0.0867, 0.0188, 0.0662], ["O", 0.7468, 0.03, 0.0055], ["Zr", 0.0804, 0.806, 0.062], ["Zr", 0.9137, 0.328, 0.219], ["O", 0.6298, 0.3809, 0.4394]]}, "structure_after_r2scan": {"lattice_angstrom": [[10.777, 0.214, -0.292], [0.214, 10.659, 0.22], [-0.292, 0.22, 10.89]], "sites_fractional": [["O", 0.0564, 0.0109, 0.8155], ["O", 0.2725, 0.4913, 0.1299], ["O", 0.7973, 0.993, 0.2812], ["Hf", 0.744, 0.5997, 0.1261], ["Hf", 0.7122, 0.8337, 0.3333], ["O", 0.8757, 0.181, 0.8318], ["Zr", 0.1974, 0.0305, 0.6949], ["Hf", 0.4407, 0.0467, 0.4219], ["O", 0.4354, 0.4121, 0.3157], ["O", 0.4466, 0.3128, 0.1043], ["Zr", 0.1107, 0.4727, 0.5077], ["O", 0.7697, 0.4521, 0.2787], ["O", 0.7161, 0.3955, 0.861], ["Hf", 0.8998, 0.0239, 0.1323], ["O", 0.6691, 0.7839, 0.5433], ["O", 0.2168, 0.5421, 0.9089], ["O", 0.0125, 0.6653, 0.9515], ["Zr", 0.2852, 0.7911, 0.5197], ["O", 0.9017, 0.8826, 0.015], ["O", 0.0337, 0.3777, 0.8786], ["Hf", 0.0921, 0.6914, 0.7863], ["Zr", 0.0063, 0.7163, 0.3326], ["O", 0.6122, 0.6603, 0.3331], ["O", 0.7308, 0.2617, 0.1468], ["O", 0.257, 0.3648, 0.6089], ["O", 0.5256, 0.907, 0.3277], ["O", 0.8314, 0.2243, 0.4111], ["O", 0.9444, 0.8198, 0.7132], ["Zr", 0.0876, 0.5044, 0.0465], ["O", 0.9255, 0.2009, 0.0546], ["Zr", 0.6588, 0.8687, 0.9742], ["O", 0.4514, 0.7352, 0.6146], ["Hf", 0.8231, 0.4235, 0.4666], ["O", 0.7359, 0.3112, 0.6492], ["Hf", 0.8784, 0.4035, 0.7595], ["Zr", 0.4077, 0.5035, 0.0159], ["Zr", 0.5469, 0.8853, 0.6722], ["O", 0.3706, 0.9734, 0.6014], ["O", 0.4824, 0.9808, 0.0432], ["Zr", 0.8459, 0.7042, 0.5989], ["O", 0.5556, 0.2082, 0.8888], ["O", 0.0819, 0.6499, 0.1788], ["Zr", 0.4509, 0.7608, 0.2336], ["Zr", 0.8749, 0.9951, 0.7589], ["Hf", 0.4067, 0.1567, 0.9963], ["Zr", 0.073, 0.1724, 0.9191], ["O", 0.194, 0.8194, 0.6753], ["O", 0.1899, 0.8035, 0.9125], ["O", 0.1539, 0.2085, 0.7464], ["O", 0.5031, 0.2337, 0.6128], ["O", 0.3104, 0.0366, 0.87], ["O", 0.3068, 0.1336, 0.1671], ["O", 0.501, 0.8365, 0.8503], ["O", 0.5633, 0.174, 0.355], ["O", 0.2287, 0.4229, 0.3837], ["O", 0.7308, 0.551, 0.5813], ["Zr", 0.6017, 0.3516, 0.2532], ["Hf", 0.2844, 0.3241, 0.23], ["O", 0.8905, 0.84, 0.4493], ["O", 0.5904, 0.0188, 0.5446], ["Zr", 0.675, 0.1886, 0.5195], ["O", 0.0369, 0.8841, 0.2415], ["O", 0.9898, 0.4023, 0.3699], ["O", 0.0176, 0.1194, 0.2782], ["O", 0.2448, 0.264, 0.9529], ["O", 0.1472, 0.5494, 0.6839], ["O", 0.3898, 0.6858, 0.3909], ["O", 0.9643, 0.3787, 0.6034], ["O", 0.7242, 0.6939, 0.9669], ["O", 0.1515, 0.6733, 0.4576], ["O", 0.6338, 0.7991, 0.1545], ["O", 0.9159, 0.5861, 0.7424], ["O", 0.1012, 0.3381, 0.1598], ["O", 0.4204, 0.693, 0.0527], ["O", 0.0886, 0.0339, 0.5366], ["O", 0.5843, 0.5041, 0.1119], ["O", 0.4121, 0.4218, 0.8412], ["Hf", 0.221, 0.39, 0.7891], ["Zr", 0.739, 0.2261, 0.9687], ["O", 0.9307, 0.5965, 0.4741], ["O", 0.7052, 0.925, 0.7866], ["O", 0.8277, 0.0592, 0.5896], ["O", 0.2829, 0.9321, 0.381], ["Zr", 0.5568, 0.6202, 0.5046], ["O", 0.321, 0.197, 0.398], ["Zr", 0.5622, 0.3539, 0.7434], ["Hf", 0.1871, 0.0158, 0.2316], ["Zr", 0.9322, 0.0449, 0.4345], ["Hf", 0.3571, 0.8662, 0.961], ["O", 0.4819, 0.4785, 0.6026], ["O", 0.8348, 0.7101, 0.2499], ["O", 0.2767, 0.8639, 0.1436], ["O", 0.8966, 0.4788, 0.0904], ["Hf", 0.3912, 0.3525, 0.489], ["O", 0.0918, 0.0239, 0.0591], ["O", 0.7332, 0.0424, 0.0206], ["Zr", 0.0753, 0.8068, 0.0554], ["Zr", 0.9191, 0.323, 0.2179], ["O", 0.6347, 0.3782, 0.441]]}, "run_times": ["r²SCAN and HSE06 on the channel's crystal in our DFT code (8 atoms): 15 s on 16 vCPUs (AMD EPYC).", "melt, quench and vibrations of the glass with PET-MAD, 6 runs (99 atoms): 1,718 to 1,877 s each on 4 vCPUs (AMD EPYC).", "r²SCAN relaxation of the glass in our DFT code, 6 runs (99 atoms): 141 to 843 s each on 16 vCPUs (AMD EPYC, Intel Xeon).", "levels of the glass in our DFT code, once with HSE06 and twice with dielectric-dependent PBE0, 6 runs (99 atoms): 269 to 452 s each on 16 vCPUs (AMD EPYC).", "melt and quench of the insulator on the channel with PET-MAD, 10 runs (220 atoms): 642 to 1,605 s each on 16 vCPUs (AMD EPYC, Intel Xeon).", "r²SCAN relaxation of the stack in our DFT code, 10 runs (220 atoms): 181 to 743 s each on 16 vCPUs (AMD EPYC, Intel Xeon)."]}